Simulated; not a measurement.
{"formula": "Zr4CoNiSb2", "space_group": "Pm", "property": "relaxed structure and formation energy", "method": {"name": "r²SCAN", "program": "dft", "known_error": "On magnetic metals in our tests, it missed measured formation enthalpies by 0.08 eV per atom and volumes by 2% on average. Its competing phases and elements may have used any of our builds. Put on one zero, their energies agreed within 0.13 meV per atom in nine of ten, but about one magnetic run in fifty ended in another state."}, "notes": ["A learned potential took the relaxation's first steps, and DFT finished it. No distortion of lower symmetry was looked for, except any that an order of spins or orbitals brings, so the crystal may be unstable against one.", "The values with spin–orbit coupling rest on a further run, with no atom moved and the spins started along c. All the others leave it out.", "The hull is built from a list of measured and predicted phases of these elements, in the same method. Most of those were relaxed by a learned potential and then loosely by DFT, which in a few left the potential's cell as it was.", "In our tests the cohesive energies of 22 transition metals missed by 0.4 eV per atom on average, and a compound carries its elements' errors in proportion.", "The states at the Fermi level are averaged over about 0.1 eV.", "A label such as Zr1 counts that element's sites, in the structure's order.", "Our list of phases has no other structure of this formula, so none was compared.", "r²SCAN puts the magnetic metals Cr, Fe and Co too low in energy beside many of their compounds, so one that has been made can seem unstable, most of all where that element is among its competing phases. In our tests, the formation energies of CoSb, Co₂P, Zr₂Co, HfCo₂, FeGe, FeSi and Cr₃Si lay about 0.1 to 0.2 eV per atom above measured ones, but those of Pt's alloys with Cr or Fe (CrPt₃, FePt, FePt₃ and Fe₃Pt) lay about as far below."], "caution": "Some of these results are doubtful; see the notes after them.", "values": {"formation_energy_eV_per_atom": -0.619, "energy_above_hull_meV_per_atom": 70, "cohesive_energy_eV_per_atom": 5.27, "band_gap_eV": 0.0, "states_at_fermi_level_per_eV_per_atom": 0.52, "unenhanced_sommerfeld_coefficient_mJ_per_K2_per_mol_of_atoms": 1.22, "density_g_per_cm3": 7.58, "volume_Å3_per_atom": 19.89, "magnetic_order": "antiferromagnetic", "kind_of_order_is_decided_in_this_method": true, "net_moment_μB_per_formula_unit": 0.0, "formation_energy_with_spin_orbit_eV_per_atom": -0.62, "band_gap_with_spin_orbit_eV": 0.0, "states_at_fermi_level_with_spin_orbit_per_eV_per_atom": 0.52, "dimensions_of_bonding": 3, "is_polar": true, "nearest_neighbours_Å": {"Ni–Sb": 2.59, "Zr–Co": 2.62, "Co–Sb": 2.64, "Zr–Ni": 2.71}, "neighbours": {"Zr1": "2 Co at 2.62 and 3.40 Å, 2 Ni at 2.72 Å, 3 Sb (2 at 2.99 and 1 at 3.02 Å) and 9 Zr at 3.27 to 3.80 Å", "Zr2": "2 Ni at 2.71 Å, 4 Sb (1 at 2.94 and 3 at 2.96 Å), 1 Co at 3.22 Å and 4 Zr (2 at 3.42 and 2 at 3.49 Å)", "Zr3": "2 Co at 2.70 Å, 4 Sb (1 at 2.93, 1 at 2.96 and 2 at 2.98 Å), 1 Ni at 3.17 Å and 4 Zr (2 at 3.42 and 2 at 3.46 Å)", "Zr4": "2 Co at 2.68 Å, 2 Ni at 2.71 and 3.35 Å, 3 Sb (2 at 2.99 and 1 at 3.00 Å) and 9 Zr at 3.27 to 3.80 Å", "Co": "7 Zr (5 at 2.62 to 2.70 and 2 at 3.22 to 3.40 Å) and 2 Sb at 2.64 Å", "Ni": "2 Sb at 2.59 Å and 7 Zr (5 at 2.71 to 2.72 and 2 at 3.17 to 3.35 Å)", "Sb1": "2 Ni at 2.59 Å (95° apart) and 7 Zr at 2.94 to 3.02 Å", "Sb2": "2 Co at 2.64 Å (92° apart) and 7 Zr at 2.93 to 3.00 Å"}, "shortest_distances_of_other_pairs_Å": {"Co–Co": 3.8, "Ni–Ni": 3.8, "Sb–Sb": 3.8}, "lowest_mixture_of_other_formulas": [{"formula": "ZrCoSb", "space_group": "F-43m", "share_of_atoms": 0.375, "formation_energy_eV_per_atom": -0.765, "structure_is_from": "OQMD"}, {"formula": "Zr6NiSb2", "space_group": "P-62m", "share_of_atoms": 0.321, "formation_energy_eV_per_atom": -0.652, "structure_is_from": "the Materials Project"}, {"formula": "Zr5NiSb3", "space_group": "P6_3/mcm", "share_of_atoms": 0.161, "formation_energy_eV_per_atom": -0.797, "structure_is_from": "the Materials Project"}, {"formula": "ZrNi", "space_group": "Cmcm", "share_of_atoms": 0.143, "formation_energy_eV_per_atom": -0.456, "structure_is_from": "the Materials Project"}], "energy_above_that_mixture_meV_per_atom": 70}, "structure": {"cell": {"a": 5.624, "b": 3.801, "c": 7.85, "beta": 108.58}, "sites": [["Zr", "1a", 0, 0, 0], ["Zr", "1a", 0.4298, 0, 0.4663], ["Zr", "1b", 0.0702, 0.5, 0.6511], ["Zr", "1b", 0.4999, 0.5, 0.112], ["Co", "1a", 0.3631, 0, 0.8584], ["Ni", "1b", 0.1273, 0.5, 0.2622], ["Sb", "1a", 0.8741, 0, 0.3469], ["Sb", "1b", 0.6251, 0.5, 0.7681]], "relaxed_in": "r²SCAN", "before_relaxation": {"source": "a calculated one from the Open Quantum Materials Database", "space_group": "Pm", "cell": {"a": 5.651, "b": 3.834, "c": 7.837, "beta": 109.31}, "sites": [["Zr", "1a", 0, 0, 0], ["Zr", "1a", 0.4348, 0, 0.472], ["Zr", "1b", 0.0648, 0.5, 0.6588], ["Zr", "1b", 0.4974, 0.5, 0.1173], ["Co", "1a", 0.3671, 0, 0.8678], ["Ni", "1b", 0.1236, 0.5, 0.2631], ["Sb", "1a", 0.8767, 0, 0.3519], ["Sb", "1b", 0.6196, 0.5, 0.7733]]}}, "notes_on_the_results": {"notes": ["The formation energy is relative to ω-Zr (lower in r²SCAN than its usual form), ferromagnetic fcc Co (lower in r²SCAN than its usual form), ferromagnetic fcc Ni and rhombohedral Sb.", "Only some starts reach its moments, and DFT often gives such a metal moments that the real one lacks, so this one's may not be real."]}, "run_times": {"relaxation_and_ground_state": ["The learned potential PET-OMat, first guess at the structure, which DFT may not use (8 atoms): 11 s on 4 vCPUs (AMD EPYC).", "r²SCAN single point, 3 runs (8 atoms): from 26 s to 53 s (both of those: 60 k-points, spin-polarised) on 4 vCPUs (Intel Xeon), summing to 1.9 min.", "r²SCAN single point, 18 runs (spin-polarised): from 14 s (8 atoms, 288 k-points, light settings) to 99 s (8 atoms, 560 k-points) on 16 vCPUs, summing to 13 min.", "r²SCAN relaxation, 4 runs (spin-polarised): from 61 s to 2.6 min (both of those: 8 atoms, 240 k-points, 7 steps) on 16 vCPUs, summing to 6.6 min.", "r²SCAN single point with band energies (16 atoms, 320 k-points, bands at 207 k-points, spin-polarised): 2.8 min on 16 vCPUs (Intel Xeon).", "r²SCAN single point with density of states (16 atoms, 75 k-points, 600-point k-mesh for the density of states, spin-polarised): 97 s on 16 vCPUs (Intel Xeon).", "r²SCAN+SOC single point with density of states (16 atoms, 75 k-points, 600-point k-mesh for the density of states): 2.8 min on 16 vCPUs (Intel Xeon).", "Together these used 7.3 vCPU-hours."]}}